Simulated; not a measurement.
{"title": "Diffusion of Os through hexagonal NbN, by N vacancies", "series": ["Guests in hexagonal NbN, on the N site", "Os in conducting nitrides, on a non-metal's site"], "method": "Plane-wave PAW DFT in our DFT code, in a neutral periodic cell of the ideal crystal, of fixed size, at 0 K, with no zero-point energy or spin–orbit coupling. The learned potential PET-OMat-S 1.0 proposed starting structures, and gives none of the values. r²SCAN relaxed them with quicker settings: a 2×2×2 k-mesh, a smearing of 0.2 eV, coarser grids, larger cores for a host's late metals, and plane waves that fade out around 390 eV. r²SCAN's energies are single points at those structures, on a 6×6×6 mesh (interpolated from a coarser one) with that cutoff at 570 eV and a search for lower electronic and magnetic states, and are extrapolated from a smearing of 0.1 eV to none. PBEsol, RPBE and optB86b-vdW gave single points on the coarse mesh, with spin only where r²SCAN has moments and with those structures stretched to each one's own lattice, and take r²SCAN's correction for the mesh.", "search": "The potential found 9 forms and tried 73 paths between them. r²SCAN then made 14 relaxations, screened the saddles that could matter by single points, and made 19 climbing-image elastic bands, from bent starts. No saddle's vibrations were calculated. The search allows one vacancy, within 5.2 Å of the guest, and at most one host atom on a wrong site, so it leaves out clusters of vacancies. This is diffusion through the perfect lattice, while in a real film grain boundaries are often much faster.", "definitions": "The migration barrier is the highest saddle of the lowest path found on which the guest can travel without end, over the defect's lowest form. The pair has to travel as a whole, so the vacancy must also get round the guest, or leave it and come back. A binding energy is positive where the two attract. The activation energies are the highest saddle over the lone guest on its site, with and without the cost of making the vacancy, and hold at low temperature while few guests are paired. But where a vacancy costs less than the binding energy, most guests on these sites are paired in equilibrium, so the one with equilibrium vacancies counts from the pair, and equals the migration barrier. Clusters aren't allowed for. A guest that prefers another sort of site has to pay that difference too. A removed host atom goes to a reservoir at either of two limits. Each is where the host meets that pure element (body-centred cubic Nb; N₂ gas) or, if that comes first, where the other element's vacancies cost nothing. Each method has its own limits, which are named as in r²SCAN. These are outer bounds, which ignore antisites, the host's other compounds and any that the guest would form. A relaxation volume is by how much the defect would swell the crystal at a fixed shape (which the bulk modulus also assumes), and directions are on the conventional cell's three axes.", "known_errors": "Against measurements, the main method's activation energies with equilibrium vacancies, taken at a pure element's chemical potential or midway between the two and not at these records' narrower limits, were 51% off on average (2.25 eV, and at worst 101% too high, for Mo in MoSi₂) for 10 cases in TiC, ZrC, NbC, NiAl, MoSi₂, TiSi₂, CoSi₂ and TiN, and 9 were too high. That misses our mark for the values. The other functionals erred alike. The cell's size and the search's limits explain a part. The rest, which wasn't tested, is probably that real samples are off stoichiometry, and diffuse by clusters of defects or along boundaries. So diffusion in a real film may be many decades faster. The barrier wasn't checked apart from the other terms. In tests, a final mesh 1.6 times as dense moved 9 barriers by 0.01 eV on average (0.4% of their size, and 0.03 eV at most), and 21 vacancies' formation energies by 0.03 eV on average (1.4% of their size, and 0.13 eV at most). Cells of twice the size moved 14 barriers by 0.09 eV on average (3.0% of their size, and 0.39 eV at most), and 12 vacancies' formation energies by 0.07 eV on average (2.3% of their size, and 0.29 eV at most). VASP in our DFT code's place moved 7 barriers by 0.01 eV on average (0.3% of their size, and 0.02 eV at most), and 4 vacancies' formation energies by 0.01 eV on average (0.3% of their size, and 0.02 eV at most). The search can miss a lower path or form. Of 53 routes that a test searched again, twice as hard and with other potentials, 4 ended with a saddle or a resting form over 0.1 eV lower, and 2 with one that much higher, by up to 23% of the barrier. Binding energies are less sure in proportion. The denser mesh moved 7 of them by 0.03 eV on average (9% of their size, and 0.06 eV at most), and the larger cells moved 10 by 0.04 eV (10%, and 0.14 eV at most).", "doubts": ["Some of these results are doubtful; see the notes after them."], "host": {"name": "hexagonal NbN", "structure": "WC type", "space_group": "P-6m2 (187)", "r²SCAN lattice constants, Å": [2.953, 2.953, 2.876], "r²SCAN bulk modulus, GPa": 332, "supercell": "128 sites, at least 11.5 Å from their images", "formation energy, eV per atom": {"r²SCAN": -1.33, "PBEsol": -1.33, "RPBE": -0.95, "optB86b-vdW": -1.34}, "r²SCAN mean Bader charges, e": {"Nb": 1.59, "N": -1.59}, "r²SCAN chemical potentials, in eV from the pure elements'": {"Nb-rich": {"Nb": 0.0, "N": -2.66}, "N-rich": {"Nb": -2.66, "N": 0.0}}}, "values": {"migration barrier, eV": {"r²SCAN": 3.48, "PBEsol": 3.18, "RPBE": 3.04, "optB86b-vdW": 3.2}, "vacancy's formation energy, eV": {"against pure N": {"r²SCAN": 4.62, "PBEsol": 4.63, "RPBE": 3.73, "optB86b-vdW": 4.63}, "Nb-rich": {"r²SCAN": 1.96, "PBEsol": 1.97, "RPBE": 1.82, "optB86b-vdW": 1.96}, "N-rich": {"r²SCAN": 4.62, "PBEsol": 4.63, "RPBE": 3.73, "optB86b-vdW": 4.63}}, "activation energy with equilibrium vacancies, eV": {"Nb-rich": {"r²SCAN": 3.48, "PBEsol": 3.22, "RPBE": 3.05, "optB86b-vdW": 3.26}, "N-rich": {"r²SCAN": 6.07, "PBEsol": 5.88, "RPBE": 4.96, "optB86b-vdW": 5.93}}, "binding energy of the lowest pair, eV": {"r²SCAN": 2.03, "PBEsol": 1.94, "RPBE": 1.81, "optB86b-vdW": 1.9}, "activation energy at a fixed concentration of vacancies, eV": {"r²SCAN": 1.45, "PBEsol": 1.24, "RPBE": 1.23, "optB86b-vdW": 1.3}, "r²SCAN binding energy of a pair 5.11 Å apart, partly with the quicker settings, eV": 0.31, "the path's highest hop that moves the guest": {"in which": "the guest moves 0.98 Å", "its top over the lowest pair, eV": {"r²SCAN": 2.38, "PBEsol": 2.19, "RPBE": 2.12, "optB86b-vdW": 2.17}}, "directions": "That barrier is for travel within the (0 0 1) plane or any equivalent. A vacancy that goes further than 5.2 Å from the guest wasn't tried, and might open more directions at that barrier.", "migration barrier in all three dimensions (an upper bound), eV": {"r²SCAN": 4.61, "PBEsol": 4.41, "RPBE": 4.04, "optB86b-vdW": 4.35}, "agreement": "r²SCAN, PBEsol, RPBE and optB86b-vdW put the migration barrier from 3.04 to 3.48 eV, a spread of 13% of r²SCAN's value."}, "rates": {"about": "Each is log₁₀ of a rate in s⁻¹, as ν exp(−E/kT) with that functional's energy. ν is 12 THz, the frequency in a sine-shaped well of the limiting hop's r²SCAN height, length and mass. That leaves out the entropy and the number of equivalent hops, which can add two or more decades, and an error of 0.1 eV is 0.75 decades at 400 °C.", "one pair's passages over the highest saddle": {"100 °C": {"r²SCAN": -33.9, "PBEsol": -29.8, "RPBE": -27.9, "optB86b-vdW": -30.2}, "400 °C": {"r²SCAN": -13.0, "PBEsol": -10.7, "RPBE": -9.7, "optB86b-vdW": -10.9}, "800 °C": {"r²SCAN": -3.3, "PBEsol": -1.8, "RPBE": -1.2, "optB86b-vdW": -2.0}}}, "the lowest form, in r²SCAN": {"form": "The guest lies off the sites, 0.95 Å from the nearest. Empty sites: N (1.0 Å from the guest), N (2.2 Å from the guest).", "guest's nearest atoms' distances, Å": {"N": [2.25], "Nb": [2.29, 2.29, 2.35, 2.35, 2.89, 2.89]}, "guest's Bader charge, e": -1.44, "guest's Bader volume, Å³": 19.1, "guest's moment, μB": 0.0, "relaxation volume, Å³": 16.4, "atoms around the guest (x y z from it, Å)": "N 0.65 -2.15 0.00; Nb 0.68 1.50 1.59; Nb 0.68 1.50 -1.59; Nb -0.94 -1.46 1.59; Nb -0.94 -1.46 -1.59; Nb 2.15 -1.28 1.44; Nb 2.15 -1.28 -1.44; Nb -2.26 1.27 -1.45; Nb -2.26 1.27 1.45; N -0.87 0.45 -2.96; N -0.87 0.45 2.96; N 0.65 3.09 0.00; N -2.35 -2.19 0.00"}, "the highest saddle, in r²SCAN": {"on a hop in which": "an atom of N moves 2.9 Å", "that atom's nearest atoms' distances, Å": {"Nb": [2.02, 2.02, 2.19, 2.19, 2.57, 2.57], "N": [2.32]}, "guest's nearest atoms' distances, Å": {"N": [2.29], "Nb": [2.31, 2.31, 2.34, 2.34, 2.86, 2.86, 2.95, 2.95]}, "guest's Bader charge, e": -1.38, "guest's Bader volume, Å³": 18.7, "guest's moment, μB": 0.04, "relaxation volume, Å³": 19.0, "atoms around the guest (x y z from it, Å)": "N 0.64 -2.19 0.00; Nb 0.82 1.56 1.49; Nb 0.82 1.56 -1.50; Nb -0.95 -1.45 1.58; Nb -0.95 -1.45 -1.58; Nb 2.12 -1.29 1.43; Nb 2.12 -1.29 -1.43; Nb -2.24 1.27 1.45; Nb -2.24 1.27 -1.45; N 2.40 1.82 0.00; N -0.85 0.46 -2.95; N -0.85 0.46 2.95; N -2.35 -2.18 0.00; N 0.56 3.24 0.00"}, "path": {"about": "Energies here are r²SCAN's with the quicker settings, over form A, which is the lowest with the final ones. These hops can be repeated without end, and each round advances the guest by 2.56 Å along [2 1 0] on average.", "forms": {"A": {"energy, eV": 0.0, "form": "The guest lies off the sites, 0.95 Å from the nearest. Empty sites: N (1.0 Å from the guest), N (2.2 Å from the guest)."}, "B": {"energy, eV": 1.39, "form": "The guest lies off the sites, 0.98 Å from the nearest. Empty sites: N (1.0 Å from the guest), N (4.1 Å from the guest)."}, "C": {"energy, eV": 1.31, "form": "The guest lies off the sites, 0.97 Å from the nearest. Empty sites: N (1.0 Å from the guest), N (4.7 Å from the guest)."}, "D": {"energy, eV": 1.71, "form": "The guest is on a site of N, 0.43 Å from its centre. Empty site: N (5.0 Å from the guest)."}}, "hops": [{"from": "A", "to": "B", "in which": "an atom of N moves 2.86 Å", "top, eV": 3.43}, {"from": "B", "to": "A", "in which": "an atom of N moves 2.86 Å", "top, eV": 3.43}, {"from": "A", "to": "C", "in which": "an atom of N moves 2.9 Å", "top, eV": 3.45}, {"from": "C", "to": "D", "in which": "the guest moves 0.98 Å", "top, eV": 2.32}, {"from": "D", "to": "C", "in which": "the guest moves 0.98 Å", "top, eV": 2.32}, {"from": "C", "to": "A", "in which": "an atom of N moves 2.9 Å", "top, eV": 3.45}, {"from": "A", "to": "A", "in which": "the guest moves 1.26 Å", "top, eV": 0.53}]}, "notes_on_the_results": {"doubts": ["In r²SCAN the guest and a vacancy on the N sites still attract by 0.31 eV when 5.11 Å apart. If that comes from the cell's size, that site's solution, binding and activation energies are off by up to as much."]}, "run_times": ["r²SCAN relaxation of the perfect supercell, in our DFT code (128 atoms): 78 s on 16 vCPUs (AMD EPYC).", "r²SCAN single points at the full cutoff, on the fine mesh with a search for lower electronic states, and on the coarse mesh, in our DFT code, 8 runs (127 to 128 atoms): 35 to 79 s each on one H100.", "single points in PBEsol, RPBE, optB86b-vdW, in our DFT code, 4 runs (127 to 128 atoms): 15 to 70 s each on one H100.", "relaxations of a reference crystal or molecule in each functional, in our DFT code, 8 runs (1 to 2 atoms): 7 to 24 s each on 8 vCPUs (AMD EPYC).", "a search for forms and paths with the learned potential PET-OMat-S 1.0, which only proposes structures (127 atoms): 1,001 s on 8 vCPUs (AMD EPYC).", "a stretch of the search for the lowest path, which is many r²SCAN relaxations and elastic bands, in our DFT code (127 atoms): 706 s on one H100.", "a search for single sites' forms with the learned potential PET-OMat-S 1.0, which only proposes structures, 2 runs (127 to 128 atoms): 109 to 200 s each on 4 vCPUs (Intel Xeon).", "r²SCAN relaxations of one site, in our DFT code, 2 runs (127 to 128 atoms): 66 to 580 s each on 8 vCPUs (AMD EPYC, AMD EPYC 9755)."]}